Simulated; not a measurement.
{"formula": "RbAc2AlS5", "space_group": "I4/mcm", "property": "orbital make-up of the electronic states", "method": {"name": "r²SCAN+rVV10, with Löwdin's projections of the states", "program": "our DFT code", "known_error": "In our tests on 61 crystals, our DFT code and VASP agreed within 0.05 eV on a centre and 1 point on a share nine times in ten, but another choice of orbitals often changes a share by 10 to 60% of itself, and typically moves a centre by 0.1 eV, or by 0.3 for an early metal's d and 0.7 for a metal's p."}, "notes": ["Our DFT code projects the states on free atoms' orbitals, made orthogonal by Löwdin's method, and our own script averages over energy, so counts and shares are approximate.", "A shell's centre is the mean energy of the middle 80% of its filled states, over all its element's atoms, and its marks are the means around their 10% and 90% points. Its count includes its share of the bonds, so a formally empty shell has one too.", "Energies are from the valence-band top, and states are counted down to −12 eV, or −17 for Rb 4p, Al 3p, Ac 6d and S 3p. A shell may have gaps between its marks, so its centre is a mean and needn't be a level. Weight in a distant band can pull a mark far out, and the centre too.", "The shares of the highest filled and the lowest empty state are means over any states that are degenerate with them. Those within 0.3 eV can differ, since a flatter band nearby can outweigh that state.", "The rest of the states lies in shells that aren't named, such as most elements' outer s, or in no orbital, as between the atoms. Most metals' empty p shells aren't projected on, so their neighbours' counts and shares take in part of that weight.", "The d shell of Ac is wide enough to take in part of the neighbours' states, so its weight in the filled states can be too high.", "The f shell of Ac is empty in the free atom, so its count is mixed in from other states, and its weight in the filled states depends much on the projection.", "r²SCAN puts the empty f levels of Ac too low, so their share of the lowest empty states can be too high.", "These states are calculated without spin–orbit coupling, which would split Rb 4p.", "The remaining notes are on the crystal's structure and ground state.", "The gap in r²SCAN+rVV10 is typically 20 to 30% too narrow, by our tests."], "structure": {"cell": {"a": 8.316, "c": 13.592}, "sites": [["Rb", "4a", 0, 0, 0.25], ["Al", "4b", 0, 0.5, 0.25], ["Ac", "8h", 0.1677, 0.6677, 0], ["S", "4c", 0, 0, 0], ["S", "16l", 0.1404, 0.6404, 0.3603]], "relaxed_in": "r²SCAN+rVV10", "starting_structure": "a calculated one from the Alexandria database"}, "values": {"filled_shells": {"Rb 4p": {"electrons_per_atom": 6.0, "centre_eV": -10.05, "lower_mark_eV": -10.2, "upper_mark_eV": -9.9}, "Al 3p": {"electrons_per_atom": 1.7, "centre_eV": null, "lower_mark_eV": null, "upper_mark_eV": -2.7}, "Ac 6d": {"electrons_per_atom": 1.8, "centre_eV": null, "lower_mark_eV": null, "upper_mark_eV": -1.3}, "Ac 5f": {"electrons_per_atom": 0.5, "centre_eV": -2.69, "lower_mark_eV": -10.2, "upper_mark_eV": -0.7}, "S 3p": {"electrons_per_atom": 4.8, "centre_eV": -2.16, "lower_mark_eV": -4.2, "upper_mark_eV": -0.8}}, "shares_within_0.3_eV_of_the_valence_band_top_percent": {"S 3p": 94, "Ac 5f": 3, "Ac 6d": 1, "the rest": 2}, "shares_within_0.3_eV_of_the_conduction_band_bottom_percent": {"Ac 6d": 77, "Ac 5f": 6, "S 3p": 5, "Al 3p": 2, "the rest": 10}, "shares_of_the_highest_filled_state_percent": {"S 3p": 97, "Ac 5f": 2, "the rest": 1}, "shares_of_the_lowest_empty_state_percent": {"Ac 6d": 80, "Ac 5f": 5, "S 3p": 2, "the rest": 13}}, "ground_state": {"method": "r²SCAN+rVV10", "program": "our DFT code", "energy_above_hull_meV_per_atom": 11, "magnetic_order": "none"}, "notes_on_the_results": {"notes": ["Part of Al 3p lies far down, among the s bands, which pull its lower mark down to −13.0 eV, and can pull its centre too, which comes out at −6.68 eV, so neither is given as a value.", "Part of Ac 6d lies far down, among the s bands, which pull its lower mark down to −12.4 eV, and can pull its centre too, which comes out at −4.12 eV, so neither is given as a value.", "The highest energy at which Rb 4p holds most of the states is −9.77 eV, and the next band begins 4.25 eV above that."]}, "run_times": {"this_property": ["Our DFT code, r²SCAN+rVV10 single point with density of states (18 atoms, 4×4×4 k-mesh, 8×8×8 k-mesh for the density of states): 53 s on 16 vCPUs (Intel Xeon)."]}}